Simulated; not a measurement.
{"material": "amorphous Ge₃₇Se₄₆Te₁₇", "family": "infrared chalcogenide glasses", "design": {"base": "Se", "second": "Ge", "second_percent": 37, "third": "Te", "third_percent": 17, "fourth": null, "fourth_percent": 0}, "nominal_atomic_percent": {"Ge": 37.0, "Se": 46.0, "Te": 17.0}, "method": "One cell of this glass, which learned potentials quenched from the melt and DFT then relaxed. One cell's values scatter about the glass's. The melts were cooled under a load, which was chosen to bring six trial glasses near their measured densities. So fast a quench leaves more disorder than a real glass has, and the composition may really crystallise or unmix. VASP then calculated the cells in r²SCAN+rVV10 at one k-point, without spin. A cell counts as relaxed if no force is over 0.15 eV/Å. A learned potential proposes how the ions follow a strain or a field, and directions in which it slides are pinned. That can leave one cell's modulus a fifth too high. The moduli are Voigt's averages, an upper bound. Neighbours are counted within 0.4 Å of the sum of their covalent radii but not across four-membered rings, and their means are over the atoms. The mean bond length averages each kind of bond's median. The formation energy is from the elements' crystals and molecules, whose runs had their own cutoff and k-meshes, with no correction. The electrons' responses are plain r²SCAN's. The spectrum is of independent electrons on a finer mesh, with the empty bands raised by HSE06's shift. Tauc's line is fitted where α is 100,000 to 400,000 per cm. The index is at 1550 nm, from that spectrum alone. The index leaves out the defects' absorption, below the Tauc gap or under 0.25 eV in r²SCAN. A nearly gapless cell's index can be a fifth from the others'.", "check_against_measurements": {"summary": "Against measurements on chalcogenide films and glasses, this method's mean error, and its root-mean-square error in a change, were: density 3% low and 4% (32 cases, and 1 with no value); Young's modulus 14% low and 20% (32 cases); index 7% high and 11% (18 cases); dielectric constant κ 4% high and 24% (8 cases, and 2 with no value); Tauc gap 22% low and 29% (27 cases). Over amorphous materials of all sorts, they were 1% high and 2% for 50 bond lengths, and 1% high and 13% for 53 coordination numbers. Between like materials the Tauc gap did no better than predicting no change. There were too few cases to judge dielectric constant κ. No formation energy or thermal conductivity was compared.", "properties": {"density": {"bar": "met", "least_change_taken_as_resolved": "10%"}, "Young's modulus": {"bar": "missed, with an error in a change of 20%, against a bar of 13% and 44% for predicting no change", "least_change_taken_as_resolved": "22%"}, "refractive index": {"bar": "missed, with an error in a change of 11%, against a bar of 3.5% and 22% for predicting no change", "least_change_taken_as_resolved": "13%"}, "mean bond length": {"bar": "missed, with an error in a change of 2.7% among films, against a bar of 2% and 22% for predicting no change", "least_change_taken_as_resolved": "4%"}, "mean coordination number": {"bar": "missed, with an error in a change of 13% (15% among films), against a bar of 10% and 69% for predicting no change", "least_change_taken_as_resolved": "17%"}}, "failed": {"Tauc gap, between like materials": "an error in a change of 29%, against a bar of 9% and 24% for predicting no change"}}, "atoms_in_the_cell": {"Ge": 37, "Se": 46, "Te": 17}, "density_g_per_cm3": 4.715, "youngs_modulus_gpa": 25.052, "mean_coordination": 2.68, "mean_bond_length_angstrom": 2.471, "formation_energy_ev_per_atom": -0.127, "static_dielectric_constant": 14.057, "refractive_index": 3.144, "tauc_gap_ev": 0.937, "bulk_modulus_gpa": 17.34, "shear_modulus_gpa": 9.947, "electronic_dielectric_constant": 9.077, "hse06_gap_between_levels_at_gamma_ev": 1.135, "failures": [], "structure_from_the_learned_potential": {"cubic_cell_side_angstrom": 14.446, "positions_angstrom": {"Ge": [[6.587, 1.196, 3.086], [7.892, 6.363, 5.557], [11.884, 13.986, 4.356], [11.285, 11.849, 7.494], [11.409, 13.932, 10.308], [13.917, 6.008, 2.824], [0.052, 0.594, 10.194], [7.876, 5.3, 14.05], [8.33, 9.676, 7.596], [9.478, 13.491, 1.708], [1.114, 4.186, 5.825], [13.391, 13.427, 0.725], [12.63, 4.819, 13.517], [8.886, 4.162, 10.152], [5.233, 2.889, 12.936], [0.051, 1.85, 2.137], [9.593, 4.573, 6.69], [4.104, 0.82, 9.759], [0.478, 12.079, 12.349], [6.111, 12.546, 8.023], [5.047, 6.156, 11.087], [1.321, 10.978, 3.371], [3.854, 13.225, 3.637], [4.031, 9.967, 1.759], [12.101, 3.177, 4.329], [4.901, 4.336, 4.359], [11.91, 3.126, 10.455], [14.155, 7.353, 6.47], [7.464, 10.592, 0.538], [8.718, 7.519, 1.71], [0.012, 10.141, 8.786], [8.314, 12.694, 9.159], [13.944, 7.699, 11.171], [3.419, 12.946, 10.372], [4.463, 1.869, 1.892], [4.447, 9.799, 12.585], [2.105, 6.26, 8.959]], "Se": [[3.271, 8.728, 14.305], [7.572, 12.941, 0.399], [2.853, 0.899, 3.306], [4.142, 5.024, 12.992], [0.759, 9.802, 11.173], [0.304, 4.927, 7.962], [3.299, 12.018, 12.583], [4.53, 8.453, 10.601], [13.863, 3.922, 11.401], [14.163, 2.352, 5.324], [12.959, 0.106, 12.033], [5.948, 1.911, 10.888], [3.484, 12.274, 1.463], [1.488, 6.346, 11.239], [13.967, 13.624, 2.999], [9.095, 14.15, 10.88], [12.018, 5.545, 4.221], [7.762, 7.41, 7.8], [8.845, 1.274, 2.374], [9.628, 13.489, 7.316], [4.49, 11.245, 9.153], [6.76, 10.985, 6.32], [8.514, 10.424, 9.815], [10.553, 9.767, 6.64], [0.394, 0.629, 14.323], [1.328, 6.107, 4.403], [11.975, 2.265, 2.178], [11.941, 11.678, 9.802], [10.364, 2.453, 5.743], [10.952, 4.934, 9.16], [12.483, 1.285, 8.813], [6.577, 6.795, 0.89], [2.809, 8.924, 3.416], [6.289, 9.816, 2.449], [4.285, 5.191, 9.003], [7.284, 2.997, 14.137], [9.539, 9.451, 0.525], [11.144, 13.984, 0.028], [6.171, 13.563, 4.198], [6.773, 9.935, 12.816], [13.921, 11.25, 14.385], [6.907, 3.067, 4.57], [3.849, 1.354, 14.086], [4.029, 4.172, 2.16], [2.581, 12.144, 5.256], [12.633, 7.306, 13.066]], "Te": [[10.322, 11.931, 3.524], [7.784, 6.234, 11.481], [7.603, 3.357, 8.076], [10.102, 5.448, 0.934], [2.016, 8.451, 7.534], [1.995, 2.324, 10.374], [0.373, 4.642, 0.826], [1.197, 13.053, 8.983], [9.147, 8.239, 4.147], [4.976, 0.348, 7.302], [3.463, 3.302, 6.314], [12.573, 8.104, 8.987], [13.361, 12.663, 6.293], [13.565, 9.676, 4.599], [9.946, 2.75, 12.103], [5.338, 6.803, 4.81], [13.346, 8.411, 2.123]]}}, "structure_relaxed_by_dft": {"cubic_cell_side_angstrom": 14.406, "positions_angstrom": {"Ge": [[6.552, 1.157, 3.048], [7.887, 6.247, 5.585], [11.793, 14.058, 4.266], [11.228, 11.877, 7.434], [11.318, 13.972, 10.228], [13.951, 6.02, 2.763], [0.031, 0.598, 10.121], [7.764, 5.258, 14.078], [8.365, 9.604, 7.57], [9.449, 13.433, 1.669], [1.07, 4.163, 5.864], [13.31, 13.415, 0.673], [12.649, 4.822, 13.564], [8.935, 4.109, 10.269], [5.153, 2.882, 12.884], [0.068, 1.834, 2.104], [9.771, 4.751, 6.74], [4.117, 0.791, 9.698], [0.485, 12.13, 12.281], [6.105, 12.448, 7.934], [5.034, 6.138, 11.05], [1.291, 10.89, 3.34], [3.84, 13.136, 3.612], [3.976, 9.92, 1.715], [12.031, 3.183, 4.235], [4.903, 4.272, 4.394], [11.961, 3.099, 10.626], [14.074, 7.298, 6.358], [7.43, 10.534, 0.536], [8.642, 7.482, 1.753], [14.363, 10.139, 8.678], [8.25, 12.638, 9.123], [13.911, 7.751, 11.185], [3.437, 12.877, 10.255], [4.421, 1.859, 1.889], [4.418, 9.76, 12.505], [2.069, 6.222, 8.946]], "Se": [[3.204, 8.701, 14.211], [7.552, 12.881, 0.352], [2.828, 0.849, 3.324], [4.094, 5.032, 12.949], [0.769, 9.857, 11.06], [0.303, 4.8, 8.054], [3.338, 12.0, 12.484], [4.553, 8.411, 10.515], [13.944, 3.84, 11.595], [14.098, 2.339, 5.23], [12.897, 0.128, 11.969], [5.917, 1.966, 10.833], [3.45, 12.236, 1.418], [1.492, 6.41, 11.238], [13.918, 13.619, 2.953], [8.984, 14.137, 10.817], [12.002, 5.561, 4.075], [7.795, 7.353, 7.821], [8.828, 1.241, 2.375], [9.529, 13.483, 7.265], [4.427, 11.152, 8.992], [6.806, 10.884, 6.251], [8.537, 10.372, 9.782], [10.592, 9.737, 6.616], [0.343, 0.688, 14.233], [1.338, 6.102, 4.443], [11.971, 2.305, 2.054], [11.901, 11.717, 9.735], [10.278, 2.575, 5.683], [11.036, 5.028, 9.546], [12.47, 1.411, 8.77], [6.483, 6.793, 0.922], [2.822, 8.875, 3.422], [6.223, 9.771, 2.434], [4.291, 5.178, 8.955], [7.186, 2.948, 14.12], [9.509, 9.397, 0.559], [11.05, 13.825, 14.329], [6.166, 13.472, 4.129], [6.742, 9.872, 12.771], [13.872, 11.244, 14.27], [6.91, 3.011, 4.551], [3.727, 1.4, 14.048], [3.982, 4.16, 2.219], [2.6, 12.035, 5.234], [12.674, 7.36, 13.125]], "Te": [[10.361, 11.874, 3.46], [7.742, 6.191, 11.522], [7.772, 3.444, 8.075], [9.977, 5.353, 1.008], [1.962, 8.395, 7.457], [2.011, 2.243, 10.472], [0.492, 4.667, 0.776], [1.188, 13.062, 8.852], [9.06, 8.213, 4.169], [5.02, 0.311, 7.231], [3.401, 3.218, 6.315], [12.5, 8.099, 9.026], [13.264, 12.815, 6.261], [13.616, 9.595, 4.686], [9.945, 2.612, 12.22], [5.332, 6.71, 4.955], [13.358, 8.436, 2.121]]}}, "run_times": ["melt and quench on a learned NEP in LAMMPS, and an anneal on PET-MAD-S 1.6, 6 runs (100 atoms): 672 to 730 s each on 4 vCPUs (Intel Xeon).", "r²SCAN+rVV10 relaxation in VASP, 6 runs (100 atoms): 344 to 1,231 s each on 16 vCPUs (AMD EPYC).", "r²SCAN response to a field in VASP, 4 runs (100 atoms): 1,457 to 3,873 s each on 16 vCPUs (AMD EPYC, Intel Xeon).", "r²SCAN+rVV10 force constants in VASP, 4 runs (100 atoms): 381 to 635 s each on 16 vCPUs (AMD EPYC, Intel Xeon).", "r²SCAN+rVV10 elastic constants in VASP, 6 runs (100 atoms): 683 to 1,355 s each on 16 vCPUs (AMD EPYC).", "HSE06 levels in VASP, 4 runs (100 atoms): 163 to 220 s each on 16 vCPUs (AMD EPYC, Intel Xeon).", "r²SCAN optical spectrum in VASP, 4 runs (100 atoms): 397 to 734 s each on 16 vCPUs (AMD EPYC, Intel Xeon)."]}